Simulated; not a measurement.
{"formula": "Ca2Au4Zn3Ge", "space_group": "P-4m2", "property": "electric field gradients and quadrupole couplings", "method": {"name": "r²SCAN", "program": "dft", "known_error": "These runs use's own PAW data, which differ from the ground state's."}, "notes": ["The gradients are for atoms at rest. Vzz is the tensor's principal value of largest size. A coupling is the size of eQVzz/h, for the isotope's tabulated quadrupole moment Q (Stone, IAEA, INDC(NDS)-0833, 2021). A site's number counts its element's sites in the structure's order.", "Spin–orbit coupling is left out, which can move the gradients at and beside Au. In our tests it moved some heavy elements' by next to nothing, and Bi's in Bi₂Se₃ by over half."], "caution": "Some of these results are doubtful; see the notes after them.", "structure": {"cell": {"a": 4.394, "c": 10.45}, "sites": [["Ca", "2g", 0, 0.5, 0.2517], ["Au", "1a", 0, 0, 0], ["Au", "1b", 0.5, 0.5, 0], ["Au", "2g", 0, 0.5, 0.6328], ["Zn", "1c", 0.5, 0.5, 0.5], ["Zn", "2g", 0, 0.5, 0.8711], ["Ge", "1d", 0, 0, 0.5]], "relaxed_in": "r²SCAN", "starting_structure": "a calculated one from the Alexandria database"}, "values": {"sites": {"Ca": {"Vzz_1e21_V_per_m2": 0.91, "asymmetry": 0.65, "isotope": "43Ca", "quadrupole_coupling_size_MHz": 0.894, "highest_NQR_line_MHz": 0.183}, "Au1": {"Vzz_1e21_V_per_m2": 13.8, "asymmetry": 0.0, "Vzz_axis": "along c", "isotope": "197Au", "quadrupole_coupling_size_MHz": 183, "highest_NQR_line_MHz": 91.3}, "Au2": {"Vzz_1e21_V_per_m2": 12.6, "asymmetry": 0.0, "Vzz_axis": "along c", "isotope": "197Au", "quadrupole_coupling_size_MHz": 167, "highest_NQR_line_MHz": 83.3}, "Au3": {"Vzz_1e21_V_per_m2": 13.5, "asymmetry": 0.41, "Vzz_axis": "at right angles to c", "isotope": "197Au", "quadrupole_coupling_size_MHz": 178, "highest_NQR_line_MHz": 91.5}, "Zn1": {"Vzz_1e21_V_per_m2": -0.31, "asymmetry": 0.0, "isotope": "67Zn", "quadrupole_coupling_size_MHz": 0.902, "highest_NQR_line_MHz": 0.271}, "Zn2": {"Vzz_1e21_V_per_m2": -3.72, "asymmetry": 0.01, "isotope": "67Zn", "quadrupole_coupling_size_MHz": 11.0, "highest_NQR_line_MHz": 3.29}, "Ge": {"Vzz_1e21_V_per_m2": -3.38, "asymmetry": 0.0, "isotope": "73Ge", "quadrupole_coupling_size_MHz": 16.0, "highest_NQR_line_MHz": 2.67}}}, "ground_state": {"method": "r²SCAN", "program": "dft", "energy_above_hull_meV_per_atom": 62, "magnetic_order": "none"}, "notes_on_the_results": {"notes": ["By Löwdin's projections in the DFT code, Au1's d orbitals hold 9.78 electrons, and dxy + dx²−y² − (dxz + dyz)/2 − dz² is 0.00, with z along the axis of Vzz; Au2's d orbitals hold 9.78 electrons, and dxy + dx²−y² − (dxz + dyz)/2 − dz² is 0.00, with z along the axis of Vzz; Au3's d orbitals hold 9.66 electrons, and dxy + dx²−y² − (dxz + dyz)/2 − dz² is −0.01, with z along the axis of Vzz. These counts move charge from anions to cations, so they compare only between sites with like neighbours, and to about 0.03 electron. A positive imbalance makes Vzz more positive, but uneven p orbitals, which aren't counted, often outweigh it.", "The gradient at Au1, Au2 and Au3 is less sure than the known error says. Those of linear gold(I) were 11 to 38% too small, and those of square-planar gold(III) up to 1.9 mm/s off, most of all where the measured one is near zero.", "At Ca, Zn1, Zn2 and Ge, a coarser mesh of k-points may change the gradient by up to a quarter, or by 0.04 × 10²¹ V/m² where it is small."]}, "run_times": {"this_property": ["r²SCAN single point with electric field gradients (10 atoms, 1,960 k-points): 2.0 min on 4 vCPUs (Intel Xeon).", "r²SCAN single point with electric field gradients on a coarser k-mesh as a check (10 atoms, 968 k-points): 60 s on 4 vCPUs (Intel Xeon).", "r²SCAN single point (10 atoms, 432 k-points): 72 s on 4 vCPUs (Intel Xeon).", "Together these used 17 vCPU-minutes."]}}